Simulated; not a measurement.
{"formula": "Eu2Mg(BO3)2", "space_group": "C2/m", "property": "magnetocrystalline anisotropy and orbital moments", "method": {"name": "r²SCAN with spin–orbit coupling, in the projected form, by second variation, and then self-consistently", "program": "dft", "known_error": "On insulators of Gd and Eu in our tests, the results that passed our checks missed the measured anisotropy by up to 0.4 meV for each such atom. r²SCAN has no unique form for spins that can tilt. On 60 random magnets with small cells, in the DFT code but with older PAW data and coarser k-meshes, the spin–orbit part in its multicollinear form, which we trust less, differed from the projected form's by a median of 21%, and had the other sign for 6."}, "notes": ["The anisotropy field is 2K/M, the magnetic hardness is √(K/μ₀M²), and the bound on the energy product is for a coercivity as large as that field.", "A half-filled f shell has next to no orbital moment, so its own anisotropy is small. In our tests on gadolinium and on compounds of it and of europium, the results that passed our checks missed the measured anisotropy by up to 0.4 meV for each such atom in insulators, in r²SCAN, and by up to 1.8 in metals, in PBEsol. Semilocal functionals put europium's filled f levels too high, so where they come near the Fermi level the miss can be larger. In our tests on its compounds they mostly came so near that no result passed them.", "The anisotropy is for 0 K, and includes the dipolar energy. We haven't tested the orbital moments against measurements.", "The remaining notes are on the crystal's structure and ground state.", "r²SCAN can make the volume of a compound of divalent Eu 5% too small.", "r²SCAN puts europium's filled 4f states too high, so the real gap may be much wider than r²SCAN's.", "r²SCAN can choose the wrong magnetic order, or give one to a crystal that really has none."], "caution": "The crystal's structure or ground state is in some doubt; see the notes after the results.", "structure": {"cell": {"a": 9.037, "b": 5.139, "c": 6.088, "beta": 118.91}, "sites": [["Eu", "4i", 0.2082, 0, 0.6798], ["Mg", "2a", 0, 0, 0], ["B", "4i", 0.4368, 0, 0.2342], ["O", "4i", 0.2676, 0, 0.1612], ["O", "8j", 0.0243, 0.2686, 0.2689]], "relaxed_in": "r²SCAN", "starting_structure": "a calculated one, made by putting other elements into a structure from the Materials Project or the Crystallography Open Database and relaxing it with the learned potential PET-OMat"}, "values": {"anisotropy_constant_MJ_per_m3": 2.53, "anisotropy_energy_meV_per_magnetic_atom": 0.98, "easy_axis": "b", "hard_axis": "[0.85 0 1]", "direction_is_clear_of_the_known_error": true, "anisotropy_field_T": 4.8, "magnetic_hardness_parameter": 1.35, "bound_on_the_energy_product_kJ_per_m3": 346, "spin_magnetisation_T": 1.32, "orbital_moments_μB": {"spins along b": {"Eu": -0.035}, "spins along [1 0 −3]": {"Eu": -0.02}}}, "ground_state": {"method": "r²SCAN", "program": "dft", "energy_above_hull_meV_per_atom": 0, "magnetic_order": "ferromagnetic"}, "notes_on_the_results": {"notes": ["Spin–orbit coupling is added to the collinear state by second variation, and then self-consistently. In r²SCAN the spin moments within atomic spheres are Eu 6.78 μB. Without spin–orbit coupling, and on a rough k-mesh, the gap is about 0.6 eV. With the coupling, the narrowest in the self-consistent runs is 0.40 eV.", "The easiest direction is b. Spins along [1 0 −3] cost 0.98 meV per magnetic atom more, and along [0.85 0 1], the hardest, 1.74. The barrier between the first two is K = 2.53 MJ/m³, to within about 0.01 from the k-points and their smearing.", "In meV per magnetic atom, the energy along [1 0 −3] less that along b is made of +0.92 from spin–orbit coupling in second variation, +0.06 from making it self-consistent and +0.00 from the dipolar fields between the atoms (without a sample's shape). Half the change in each element's spin–orbit energy is Eu +0.96, Mg +0.00, B +0.00, O +0.00. That splits what two elements cause together equally between them, and would add up to the first part if second order were exact.", "Orbital moments are means over a site's atoms, projected on orthogonalised (Löwdin) atomic orbitals, in second variation, and positive where parallel to the atom's spin.", "The dipolar part is summed over the spin density of the run without spin–orbit coupling. It leaves out each atom's field on itself, taking an atom to be all the points that lie nearest to it.", "In its projected form, r²SCAN sees the spin density only along the direction that is being tested, so a tilt of the spins away from that direction has no exchange field.", "The finest k-mesh has 1,080 points, with a smearing of 0.05 eV. The directions are compared by their free energies at that smearing. The PAW data and the cutoff, of 594 eV, are the defaults of the DFT code.", "The remaining notes are on the crystal's structure and ground state.", "Learned potentials relaxed some other structures of this formula and put them higher, and DFT didn't calculate them, so one may still be lower.", "Going by its formulas, the lowest mixture of competing phases holds more trivalent Eu than the crystal does. r²SCAN binds that ion too weakly, and so puts the crystal too low against that mixture."]}, "run_times": {"this_property": ["r²SCAN single point (11 atoms, 135 k-points, spin-polarised): 8 s on 16 vCPUs (Intel Xeon).", "NumPy and SciPy, dipolar sum over the spin density: 3 s on 16 vCPUs (Intel Xeon).", "r²SCAN single point with force-theorem magnetic anisotropy, continued from the converged state (11 atoms, 135 k-points, 1,080-point k-mesh for the non-self-consistent bands, spin-polarised): 55 s on 16 vCPUs (Intel Xeon).", "r²SCAN+SOC single point, 4 runs (11 atoms, 1,080 k-points, non-collinear): 98 s to 1.8 min each on 16 vCPUs (Intel Xeon), summing to 7.0 min.", "Together these used 2.2 vCPU-hours."]}}